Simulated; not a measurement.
{"conductor": "Ta (bcc)", "boundary": "Σ97 (978)[11-2] symmetric tilt boundary", "disorientation_deg": 60.7, "series": ["The resistance of grain boundaries in Ta (bcc): symmetric tilt about [11-2]", "The resistance of the Σ97 (978)[11-2] symmetric tilt boundary in cubic conductors"], "method": "Landauer transmission at zero bias between two semi-infinite perfect crystals, from plane-wave PAW DFT in our DFT code, in r²SCAN, PBEsol and LAK (the meta-GGA of Lebeda, Aschebrock and Kümmel), all on one structure. The junction's potential comes from a slab of 459 atoms, with about 15 Å or more of each crystal, k-points that span 38 Å or more, a Gaussian smearing of 0.1 eV and no search for lower electronic states. Each crystal's potential comes from a bulk run of its own. The plane waves fade out smoothly around 330 eV in r²SCAN, 300 eV in PBEsol and 570 eV in LAK. The conductance per area, G, is averaged over the electrons' energies at 300 K, with the atoms at rest, and is summed over 92 inequivalent k-points in r²SCAN, which the program refined. With G₁ and G₂ the perfect crystals' ballistic conductances, the specific resistance is 1/G − (1/G₁ + 1/G₂)/2, a formula that takes the arriving electrons' directions to be randomised. 1 fΩ m² is 10⁻¹⁵ Ω m². In r²SCAN, PBEsol and LAK we left out the program's second self-consistent run, at 300 K and on refined k-points.", "structure_found_by": "The clean boundary is flat, ordered and at 0 K. 7,461 trials on interatomic potentials, ranked by the learned potential PET-MAD, proposed its forms. r²SCAN relaxed the best in a periodic bicrystal, whose boundaries are about 13 Å apart, and this is the lowest that ended soundly, or the simplest that ties with it. It was then set between two perfect crystals at r²SCAN's lattice, which were held at the offset of that bicrystal's grains, and r²SCAN relaxed the 25 Å between them again, in a slab with about 7 Å or more of each.", "tests": "On 15 ordered grain boundaries in 11 conductors, 25 Å of each crystal in the slab changed the resistance by at most 0.5%. Relaxing a region about 10 Å thicker around each of those boundaries changed its resistance by at most 2%. As a second code, SIESTA with TBtrans repeated 200 of our smaller ordered boundaries in PBEsol, on the same structures and by the same formula. Of those, 95 had a guest, and 183 were drawn at random. It gave no result on 2 more. Our DFT code's whole resistance differed from SIESTA's by a median 1.3%, and by at most 20%.", "lab_check": "This method missed its lab check. As a share of what measured polycrystals show for each boundary crossed, which is itself uncertain by up to twofold, the median resistance of clean coincidence boundaries was about 90% in Al, 20% in Cu and 20% in Ni. Against less certain measurements it was about 50% in Au and 80% in Mo. Aluminium's coherent twin resisted 9 times as much as in its one measurement, in each of two programs. Earlier studies by this method missed too, as real boundaries in bulk metals resisted more than the calculated ones.", "doubts": ["Some of these results are doubtful; see the notes after them."], "results": {"r²SCAN": {"specific_resistance_fOhm_m2": 0.894, "conductance_per_fOhm_m2": 0.6771, "perfect_crystal's_ballistic_conductance_per_fOhm_m2": 1.72, "percent_of_channels_reflected": 60.5, "program's_estimate_of_the_k_sum's_error_in_the_conductance_percent": 0.8}, "PBEsol": {"specific_resistance_fOhm_m2": 0.841, "conductance_per_fOhm_m2": 0.7102, "perfect_crystal's_ballistic_conductance_per_fOhm_m2": 1.76, "percent_of_channels_reflected": 59.8, "program's_estimate_of_the_k_sum's_error_in_the_conductance_percent": 0.6}, "LAK": {"specific_resistance_fOhm_m2": 0.97, "conductance_per_fOhm_m2": 0.6319, "perfect_crystal's_ballistic_conductance_per_fOhm_m2": 1.63, "percent_of_channels_reflected": 61.3, "program's_estimate_of_the_k_sum's_error_in_the_conductance_percent": 0.7}, "PBEsol+SOC": {"no_result": "It ran out of memory."}}, "range_across_methods_as_percent_of_their_mean": 14.3, "resistivity_that_one_such_boundary_across_a_line_every_10_nm_would_add_uOhm_cm": {"r²SCAN": 8.94, "PBEsol": 8.41, "LAK": 9.7}, "copper_calculated_likewise": {"boundary": "Σ5 (210)[001] symmetric tilt boundary", "specific_resistance_fOhm_m2": {"r²SCAN": 0.142, "PBEsol": 0.14, "LAK": 0.146}, "this_boundary's_over_that": {"r²SCAN": 6.3, "PBEsol": 6.0, "LAK": 6.6}}, "the_boundary": {"about": "In r²SCAN, for the clean boundary in the periodic bicrystal. A bond joins atoms within 3.99 Å. An atom is disturbed if its neighbours lie, as a root mean square, over a tenth of the shortest bond from their places in either grain. The grains are distorted even in their middles, so the bicrystal's two boundaries interact. ", "lattice_constants_A": [3.305, 3.305, 3.305], "energy_J_m2": 1.449, "excess_volume_A3_per_A2": 0.16, "repeat's_area_A2": 152.1, "the_boundary's_plane_is": "no mirror or glide plane", "disturbed_atoms_per_nm2": 32.9, "net_bonds_missing_per_nm2": 3.9, "shortest_distances_A": {"bicrystal": {"Ta–Ta": 2.55}, "bulk": {"Ta–Ta": 2.86}}}, "its_electrons": {"method": "r²SCAN", "percent_reflected_at_0.15_eV_below_the_Fermi_level_at_it_and_0.15_eV_above": [62, 60, 60], "least_and_most_Bader_charge_e": {"between_the_crystals": {"Ta": [-0.34, 0.3]}, "in_the_lower_crystal": {"Ta": 0.0}}}, "structure": {"repeat_in_the_plane_A": [[10.7935, 9.396, 0.0], [-5.3967, 9.396, 0.0]], "lower_crystal": {"fills_the_heights_below_A": 0.416, "vectors_A": [[8.0951, 0.0, 0.0], [2.6984, 9.396, 0.0], [-4.0476, -2.3248, 0.2373]], "atoms_A": [["Ta", 8.711, 8.176, 6.467]]}, "atoms_between_A": [["Ta", -3.435, 9.916, 0.53], ["Ta", 4.667, 9.913, 0.529], ["Ta", 8.716, 7.593, 0.763], ["Ta", 0.615, 7.592, 0.763], ["Ta", 4.66, 5.262, 1.004], ["Ta", 7.365, 14.667, 1.009], ["Ta", 0.612, 2.945, 1.248], ["Ta", 3.314, 12.335, 1.242], ["Ta", 7.363, 10.015, 1.483], ["Ta", -0.744, 10.019, 1.476], ["Ta", 3.31, 7.686, 1.713], ["Ta", 6.011, 17.091, 1.722], ["Ta", -0.737, 5.375, 1.966], ["Ta", 1.96, 14.761, 1.95], ["Ta", 6.017, 12.44, 2.199], ["Ta", 3.304, 3.042, 2.207], ["Ta", 1.961, 10.108, 2.427], ["Ta", 10.064, 10.114, 2.435], ["Ta", -2.085, 7.797, 2.671], ["Ta", 6.016, 7.779, 2.672], ["Ta", 4.666, 14.865, 2.908], ["Ta", 1.962, 5.463, 2.914], ["Ta", 0.602, 12.531, 3.146], ["Ta", 8.716, 12.542, 3.16], ["Ta", -3.442, 10.213, 3.405], ["Ta", 4.666, 10.199, 3.374], ["Ta", 8.718, 7.887, 3.629], ["Ta", 0.612, 7.89, 3.629], ["Ta", 4.645, 5.555, 3.87], ["Ta", 7.362, 14.979, 3.879], ["Ta", 0.616, 3.247, 4.121], ["Ta", 3.308, 12.626, 4.079], ["Ta", 7.372, 10.306, 4.335], ["Ta", -0.748, 10.315, 4.331], ["Ta", 3.311, 7.979, 4.568], ["Ta", 6.014, 17.392, 4.59], ["Ta", -0.736, 5.68, 4.814], ["Ta", 1.951, 15.041, 4.782], ["Ta", 6.019, 12.736, 5.007], ["Ta", 3.298, 3.323, 5.062], ["Ta", 1.95, 10.393, 5.255], ["Ta", 10.069, 10.416, 5.285], ["Ta", -2.092, 8.1, 5.526], ["Ta", 6.022, 8.064, 5.51], ["Ta", 4.668, 15.175, 5.731], ["Ta", 1.975, 5.753, 5.762], ["Ta", 0.591, 12.81, 5.983], ["Ta", 8.727, 12.85, 5.967], ["Ta", -3.441, 10.51, 6.266], ["Ta", 4.659, 10.466, 6.182], ["Ta", 8.726, 8.198, 6.481], ["Ta", 0.612, 8.195, 6.457], ["Ta", 4.633, 5.836, 6.726], ["Ta", 7.354, 15.325, 6.757], ["Ta", 3.295, 12.909, 6.874], ["Ta", 0.628, 3.521, 6.991], ["Ta", 7.405, 10.591, 7.158], ["Ta", -0.742, 10.608, 7.197], ["Ta", 3.311, 8.252, 7.42], ["Ta", 6.005, 17.732, 7.45], ["Ta", 1.943, 15.327, 7.562], ["Ta", -0.715, 5.998, 7.602], ["Ta", 5.996, 13.023, 7.742], ["Ta", 3.29, 3.612, 7.962], ["Ta", 1.958, 10.677, 8.11], ["Ta", -0.704, 1.287, 8.203], ["Ta", 6.032, 8.356, 8.359], ["Ta", -2.098, 8.406, 8.397], ["Ta", 4.676, 15.484, 8.539], ["Ta", 1.972, 6.025, 8.636], ["Ta", -2.073, 3.774, 8.691], ["Ta", 0.582, 13.08, 8.84], ["Ta", 4.67, 10.773, 8.932], ["Ta", -3.398, 10.842, 9.184], ["Ta", 8.69, 8.48, 9.393], ["Ta", 0.628, 8.528, 9.339], ["Ta", 4.62, 6.101, 9.612], ["Ta", 3.287, 13.179, 9.725], ["Ta", 0.641, 3.787, 9.878], ["Ta", 7.433, 10.894, 9.957], ["Ta", -0.691, 10.902, 10.07], ["Ta", -3.431, 6.346, 10.089], ["Ta", 1.909, 15.545, 10.213], ["Ta", 3.335, 8.532, 10.21], ["Ta", -4.852, 8.773, 10.289], ["Ta", -0.593, 6.31, 10.306], ["Ta", 5.972, 13.279, 10.392], ["Ta", 3.253, 3.831, 10.982], ["Ta", 1.952, 10.909, 11.09], ["Ta", -2.038, 8.827, 11.231], ["Ta", 6.131, 8.635, 11.262], ["Ta", 4.586, 15.804, 11.294], ["Ta", -0.693, 1.624, 11.294], ["Ta", -2.008, 3.994, 11.343], ["Ta", 2.021, 6.315, 11.429], ["Ta", 4.71, 11.053, 11.538], ["Ta", 0.631, 13.377, 11.596], ["Ta", 0.55, 8.541, 12.46], ["Ta", 4.683, 6.348, 12.711], ["Ta", 2.1, 15.908, 12.721], ["Ta", 3.499, 13.419, 12.752], ["Ta", 7.361, 11.248, 12.755], ["Ta", -1.71, 6.468, 12.749], ["Ta", 0.595, 4.27, 12.76], ["Ta", 6.547, 14.372, 12.769], ["Ta", -4.204, 7.905, 12.785], ["Ta", -0.657, 11.15, 12.802], ["Ta", 3.417, 8.84, 12.861], ["Ta", 1.866, 1.628, 12.875], ["Ta", 9.045, 8.904, 13.021], ["Ta", 4.822, 11.198, 14.083], ["Ta", 2.045, 6.525, 14.144], ["Ta", -1.947, 4.006, 14.161], ["Ta", 0.778, 13.497, 14.181], ["Ta", 3.321, 4.017, 14.178], ["Ta", 6.182, 8.728, 14.213], ["Ta", -1.921, 8.865, 14.259], ["Ta", 2.025, 11.009, 14.283], ["Ta", 4.682, 15.818, 14.272], ["Ta", -0.587, 1.666, 14.383], ["Ta", -0.537, 6.35, 15.185], ["Ta", 6.102, 13.339, 15.185], ["Ta", 2.078, 15.744, 15.281], ["Ta", -4.72, 8.813, 15.299], ["Ta", 3.475, 8.653, 15.45], ["Ta", -3.324, 6.389, 15.475], ["Ta", -0.644, 11.055, 15.497], ["Ta", 7.554, 10.937, 15.575], ["Ta", 0.769, 3.896, 15.631], ["Ta", 3.373, 13.299, 15.828], ["Ta", 4.738, 6.204, 15.871], ["Ta", 0.715, 8.65, 16.145], ["Ta", 8.841, 8.583, 16.223], ["Ta", -3.298, 10.937, 16.326], ["Ta", 4.801, 10.896, 16.68], ["Ta", 0.694, 13.217, 16.803], ["Ta", -1.94, 3.853, 16.828], ["Ta", 2.054, 6.181, 16.902], ["Ta", 4.801, 15.576, 17.04], ["Ta", -1.969, 8.519, 17.102], ["Ta", 6.149, 8.473, 17.194], ["Ta", -0.565, 1.396, 17.367], ["Ta", 2.047, 10.789, 17.42], ["Ta", 3.377, 3.745, 17.536], ["Ta", 6.124, 13.133, 17.815], ["Ta", -0.605, 6.111, 17.904], ["Ta", 2.061, 15.461, 17.981], ["Ta", -4.653, 8.43, 18.117], ["Ta", 3.411, 8.386, 18.15], ["Ta", -0.643, 10.727, 18.323], ["Ta", 7.525, 10.705, 18.402], ["Ta", 0.757, 3.656, 18.536], ["Ta", 3.406, 13.031, 18.686], ["Ta", -3.313, 6.023, 18.79], ["Ta", 4.745, 5.966, 18.804], ["Ta", 0.711, 8.32, 19.058], ["Ta", 8.839, 8.301, 19.09], ["Ta", -3.325, 10.635, 19.269], ["Ta", 4.771, 10.588, 19.392], ["Ta", 0.697, 12.937, 19.574], ["Ta", -1.938, 3.565, 19.574], ["Ta", 4.789, 15.287, 19.845], ["Ta", 2.09, 5.874, 19.766], ["Ta", -1.976, 8.223, 19.998], ["Ta", 6.135, 8.18, 20.044], ["Ta", 2.051, 10.518, 20.286], ["Ta", -0.6, 1.136, 20.267], ["Ta", 6.14, 12.849, 20.549], ["Ta", 3.409, 3.451, 20.468], ["Ta", -0.616, 5.802, 20.711], ["Ta", 2.066, 15.16, 20.769], ["Ta", 3.42, 8.094, 20.975], ["Ta", -4.654, 8.111, 20.968], ["Ta", 7.494, 10.421, 21.224], ["Ta", -0.64, 10.436, 21.202], ["Ta", 0.736, 3.37, 21.425], ["Ta", 3.422, 12.745, 21.478], ["Ta", 4.756, 5.675, 21.672], ["Ta", 7.485, 15.095, 21.669], ["Ta", 8.836, 8.001, 21.932], ["Ta", 0.719, 8.013, 21.907], ["Ta", -3.324, 10.332, 22.137], ["Ta", 4.781, 10.314, 22.177], ["Ta", 0.711, 12.648, 22.394], ["Ta", 8.837, 12.662, 22.384], ["Ta", 4.784, 14.982, 22.646], ["Ta", 2.074, 5.588, 22.619], ["Ta", -1.966, 7.917, 22.866], ["Ta", 6.129, 7.897, 22.874], ["Ta", 2.075, 10.224, 23.118], ["Ta", 10.186, 10.236, 23.116], ["Ta", 6.137, 12.556, 23.357], ["Ta", 3.417, 3.163, 23.336], ["Ta", -0.616, 5.495, 23.565], ["Ta", 2.075, 14.878, 23.589], ["Ta", 3.424, 7.803, 23.827], ["Ta", 6.133, 17.209, 23.826], ["Ta", 7.481, 10.128, 24.065], ["Ta", -0.628, 10.138, 24.064], ["Ta", 0.726, 3.068, 24.299], ["Ta", 3.425, 12.454, 24.307], ["Ta", 4.775, 5.38, 24.539], ["Ta", 7.485, 14.786, 24.536], ["Ta", 8.831, 7.706, 24.785], ["Ta", 0.728, 7.709, 24.775], ["Ta", -3.317, 10.036, 25.018], ["Ta", 4.783, 10.03, 25.021]], "upper_crystal": {"fills_the_heights_above_A": 25.13, "vectors_A": [[-8.0951, 0.0, 0.0], [-2.6984, -9.396, 0.0], [4.0476, 2.3248, 0.2373]], "atoms_A": [["Ta", -3.315, 10.616, 19.317]]}}, "notes_on_the_results": {"doubts": ["The bicrystal in which it was searched was distorted even in its grains' middles, so thicker grains may have another form.", "In the transmission's longer slab r²SCAN leaves a force of 0.12 eV/Å on a relaxed atom."]}, "run_times": ["r²SCAN relaxation between two leads, in our DFT code, in which at least one calculation stopped for want of memory: 1,217 s on 32 vCPUs (AMD EPYC 9755).", "r²SCAN relaxation between two leads, in our DFT code (325 atoms): 99 s on one H100.", "r²SCAN transmission in our DFT code (459 atoms): 1,400 s on one H100.", "PBEsol transmission in our DFT code (459 atoms): 1,298 s on one H100.", "LAK transmission in our DFT code (459 atoms): 3,961 s on one H100.", "transmission in our DFT code, with no result as it ran out of memory, 3 runs: 62 to 64 s each on one H100.", "PBEsol+SOC transmission in our DFT code, in which at least one calculation stopped for want of memory, 3 runs: 2 to 3 s each on 32 vCPUs (AMD EPYC, Intel Xeon)."]}